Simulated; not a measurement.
{"formula": "ZnAs", "space_group": "Pbca", "property": "point defect", "of": {"defect": "S on As's site"}, "method": {"name": "r²SCAN supercell at one k-point, searched from several starting structures in PBEsol, corrected for its size, and set against HSE06's band edges", "program": "VASP 6.6.1, with our DFT code for the band edges and the permittivity, and pydefect 0.10.1 for the correction"}, "notes": ["Charges from +1 to −1 were calculated, in a supercell of 64 atoms whose images lie 11.4 Å apart. There, at one mean-value k-point, away from Γ, VASP relaxed eleven defect structures with PBEsol, and then, with r²SCAN, the best at each charge that the defect held. A relaxation stops, often at its first step in the second functional, once it is predicted to gain under 4 meV more in the first or 8 meV in the second, and that gain is counted. One that runs out of steps may have up to 50 meV left. The size correction (after Kumagai and Oba) uses a static permittivity of 21 to 25 by axis.", "Only the nearest neighbours are listed, so longer bonds may be left out."], "structure": {"cell": {"a": 5.676, "b": 7.24, "c": 7.563}, "sites": [["Zn", "8c", 0.0361, 0.1149, 0.1333], ["As", "8c", 0.1367, 0.5738, 0.8991]], "relaxed_in": "r²SCAN", "starting_structure": "a measured one from the Crystallography Open Database"}, "values": {"host_band_gap_eV": 0.9, "stable_charges": [1, -1], "transition_levels": [{"charges": "+1/-1", "above_valence_band_eV": 0.57, "below_conduction_band_eV": 0.34}], "formation_energy_with_fermi_level_at_valence_band_top_eV": {"+1": 1.19, "0": 1.93, "-1": 2.33}, "formation_energy_with_fermi_level_in_mid_gap_eV": 1.64, "growth_for_these_energies": {"favours_the_defect": "most", "chemical_potentials_from_elements_at_0_K_eV": {"S": -1.75, "As": -0.23}, "in_equilibrium_with": ["the phases into which the crystal would decompose, in its place", "solid Zn₃As₂ from the Materials Project", "solid ZnAs₂ from the Materials Project", "solid ZnS from the Materials Project"]}, "capture_of_a_carrier": {"charge_before": 0, "captures": "electron", "zero_phonon_line_eV": 0.51, "relaxation_energy_eV": 0.4, "mean_phonon_energy_meV": 19, "huang_rhys_factor": 20.6, "classical_barrier_to_nonradiative_capture_eV": 0.01, "emission_peak_if_radiative_eV": null, "emission_width_at_300_K_eV": null}}, "ground_state": {"method": "r²SCAN", "program": "our DFT code", "energy_above_hull_meV_per_atom": 23, "magnetic_order": "none"}, "notes_on_the_results": {"notes": ["Aligned by the mean electrostatic potential, HSE06's valence-band top lies 0.16 eV below r²SCAN's, and its conduction-band bottom 0.13 eV above r²SCAN's, whose gap is 0.61 eV with the supercell's settings. Unless it is said below, a deep level stays put while those edges move, so its depth changes by that edge's shift.", "The level (+1/−1) takes more than one electron at once (negative U), and there the charge 0 lies 0.17 eV higher.", "At a charge of +1, it has 1 As at 2.33 Å and 4 Zn at 2.46 to 2.78 Å, where As had 1 As at 2.43 Å and 4 Zn at 2.47 to 2.66 Å. At a charge of −1, it has 4 Zn at 2.34 to 2.61 Å, where As had 1 As at 2.43 Å and 4 Zn at 2.47 to 2.66 Å (of which 1 As is now 3.28 Å away), and lies 0.4 Å off the site.", "These energies put the crystal 23 meV per atom above its competing phases of other formulas, which is within the functional's error, so it is taken as level with them, which narrows the chemical potentials' range or fixes them.", "At a charge of 0 the defect can capture an electron from the conduction-band bottom, which frees 0.51 eV. The atoms then move, by 3.5 amu^½ Å in mass-weighted distance, and give 0.40 eV to phonons, so the emission peaks at 0.11 eV. Of that relaxation, 0.02 eV is the correction for the cell's size, mostly for the ions' polarisation beyond it. The motion and its forces are only those within the cell. By the forces that set off that motion, the phonons' mean energy is 19 meV, and so the Huang–Rhys factor is 21. That makes the band 0.21 eV wide at half its height in the cold, and 0.35 eV at 300 K. The two states' parabolas cross 0.01 eV up, which is the classical barrier to capture without light. Any error in HSE06's gap passes into these energies. This capture is at the level (0/−1), 0.40 eV above the valence-band top and 0.51 eV below the conduction-band bottom. That isn't among the levels above, since the state at a charge of 0 misses being stable by 0.17 eV where it comes nearest. In that state, with one unpaired electron and 63% of the atoms' spin on one As and one S, it has 4 Zn at 2.37 to 2.64 Å, where As had 1 As at 2.43 Å and 4 Zn at 2.47 to 2.66 Å (of which 1 As is now 2.90 Å away). Stiff modes rule the phonons' mean energy, so the Huang–Rhys factor is a lower bound. By these energies so much of what the capture frees goes to phonons that it would hardly give light, so its peak and width are only for information. In our tests in GaN, this method's emission peaks were 0.15 to 0.9 eV too low.", "The remaining notes are on the crystal's structure and ground state.", "At its size, the gap in r²SCAN is typically 20 to 40% too narrow, by our tests, and can be under half the real one."], "on_the_method": {"known_error": "Twenty donors' levels were 0.15 eV from measured ones on average, but the seven deeper than 0.1 eV were 0.4 off and the worst 1.4; formation energies were 0.5 eV off for Schottky and Frenkel pairs, nearly all in halides, and a like calculation of neutral oxygen vacancies was 0.8 eV off."}}, "run_times": {"this_property": ["Our DFT code, r²SCAN single point (16 atoms, 36 k-points): 6 s on 4 vCPUs (Intel Xeon 6975P-C).", "Our DFT code, HSE06 single point with band energies (16 atoms, 54 k-points, bands at 7 k-points): 4.7 min on 16 vCPUs (AMD EPYC).", "Our DFT code, r²SCAN single point with band energies (16 atoms, 64 k-points, bands at 4 k-points): 10 s on 4 vCPUs (Intel Xeon 6975P-C).", "Our DFT code, r²SCAN DFPT Γ-point phonons, permittivity and Born charges with their ground state (16 atoms, 72 k-points, 336-point k-mesh for the density and further k-points of its own for the field's response): 9 s on one H100 GPU.", "pydefect, finite-size charge corrections, 12 runs: 2 to 3 s each on 4 vCPUs (AMD EPYC), summing to 31 s.", "Its runs, timed or not, include those on the perfect crystal, and any on an element, but not those behind its hull of competing phases."]}}